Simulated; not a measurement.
{"formula": "Co3Ni3Cu", "space_group": "P6_3/m", "property": "magnetic ground state among collinear orders", "method": {"name": "r²SCAN", "program": "dft", "known_error": "On metals of V to Ni other than oxides and halides in our tests, it told rightly whether a magnet has a net moment or is an antiferromagnet in 82 of 96, made strong magnets' net moments 14% too large on average, and gave moments to 13 of 22 that have no magnetic order. Its competing phases and elements may have used any of our builds. Put on one zero, their energies agreed within 0.13 meV per atom in nine of ten, but about one magnetic run in fifty ended in another state."}, "notes": ["The moments are spins alone, and a site's is that within a sphere whose radius is about 0.4 of its atom's shortest bond.", "Moments that are too large can reverse the polarisation's sign, as they do in iron.", "r²SCAN puts the magnetic metals Cr, Fe and Co too low in energy beside many of their compounds, so one that has been made can seem unstable, most of all where that element is among its competing phases.", "In our tests r²SCAN made most magnetic metals' net moments too large, a few by over half. A weak moment can be several times too large, and even a large one may not be real."], "caution": "Some of these results are doubtful; see the notes after them.", "structure": {"cell": {"a": 6.566, "c": 4.031}, "sites": [["Co", "6h", 0.4792, 0.0966, 0.25], ["Ni", "6h", 0.0488, 0.8129, 0.25], ["Cu", "2c", "1/3", "2/3", 0.25]], "relaxed_in": "r²SCAN", "starting_structure": "a calculated one from the Alexandria database"}, "values": {"magnetic_order": "ferromagnetic", "kind_of_order_is_decided_in_this_method": true, "net_moment_μB_per_formula_unit": 7.84, "magnetisation_T": 1.21, "site_moments_μB": {"Co": 2.0, "Ni": 0.78, "Cu": 0.09}, "spin_polarisation_at_fermi_level_percent": -68, "list_of_orders": [{"order": "parallel spins", "energy_meV_per_magnetic_atom": 0}, {"order": "spins opposed in none of the Ni–Ni pairs at 2.46 Å and 1/3 of the Co–Co pairs at 2.46 Å", "energy_meV_per_magnetic_atom": 113}, {"order": "spins opposed in 1/3 of the Ni–Ni pairs at 2.46 Å and 1/4 of the Co–Co pairs at 2.46 Å (0.5 μB on Ni)", "energy_meV_per_magnetic_atom": 116}]}, "ground_state": {"method": "r²SCAN", "program": "dft", "energy_above_hull_meV_per_atom": 84}, "notes_on_the_results": {"notes": ["By their coarse meshes of k-points, the list's energies can be several meV off.", "The polarisation is averaged over about 0.1 eV, and is negative since it favours the minority spin.", "This is the lowest state found from 11 collinear starts. The list's distances and energies, per Co or Ni atom, are from rougher runs with fewer k-points, on the structure relaxed from parallel spins. With the two compared states relaxed and with the full k-points, the best other state (spins opposed in 1/3 of the Ni–Ni pairs at 2.46 Å and 1/4 of Co–Co at 2.46 Å) lies 101 meV per Co or Ni atom higher. The list leaves out further states, from +176 up."]}}